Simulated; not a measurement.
{"formula": "NaAlI4", "space_group": "Pnma", "property": "effective masses", "method": {"name": "r²SCAN+rVV10 without spin–orbit coupling or phonons, as the bare bands' conductivity masses, averaged over each edge's carriers at 300 K", "program": "The DFT code and BoltzTraP2 26.3.1", "known_error": "In our tests against HSE06 with spin–orbit coupling, r²SCAN's mean masses were 8% off for the electrons of 12 semiconductors and 13% off for the holes of nine, which were mostly too light."}, "notes": ["A carrier's mass is the harmonic mean over directions.", "The distance to the next band is the least at one k-point, among the states within 0.1 eV of the edge.", "Spin–orbit coupling on its heavy atoms can change the masses markedly.", "Coordinates of k are in the reciprocal axes of the conventional cell.", "The remaining notes are on the crystal's structure and ground state.", "The gap of a halide in r²SCAN+rVV10 is typically 25 to 35% too narrow, by our tests.", "With spin–orbit coupling a gap in r²SCAN+rVV10 is usually too narrow, so it needn't be nearer the real one than the gap without."], "caution": "The crystal's structure or ground state is in some doubt; see the notes after the results.", "values": {"electron_mass_mₑ": 1.0, "electron_masses_by_direction_mₑ": {"along b": 0.42, "along c": 3.0, "along a": 4.2}, "electron_density_of_states_mass_mₑ": 2.9, "effective_density_of_conduction_states_at_300_K_per_cm3": 1.3e+20, "conduction_bottom_at": "near k = (0.33, 0, 0.27)", "distance_to_the_next_conduction_band_eV": 0.0, "hole_mass_mₑ": 2.2, "hole_masses_by_direction_mₑ": {"along c": 1.4, "along b": 2.0, "along a": 6.1}, "hole_density_of_states_mass_mₑ": 2.4, "effective_density_of_valence_states_at_300_K_per_cm3": 9.5e+19, "valence_top_at": "Γ", "distance_to_the_next_valence_band_eV": 0.0}, "structure": {"cell": {"a": 14.714, "b": 8.063, "c": 8.014}, "sites": [["Na", "4c", 0.1523, 0.25, 0.0532], ["Al", "4c", 0.3986, 0.25, 0.3026], ["I", "4c", 0.0367, 0.25, 0.3855], ["I", "4c", 0.4483, 0.25, 0.6075], ["I", "8d", 0.2023, 0.4987, 0.7399]], "relaxed_in": "r²SCAN+rVV10", "starting_structure": "a measured one from the Crystallography Open Database"}, "ground_state": {"method": "r²SCAN+rVV10", "program": "dft", "energy_above_hull_meV_per_atom": 0, "magnetic_order": "none"}, "notes_on_the_results": {"notes": ["The remaining notes are on the crystal's structure and ground state.", "The ground state's band edges weren't searched for again with spin–orbit coupling, so its gap with that may be too wide."]}, "run_times": {"this_property": ["r²SCAN+rVV10 single point with band energies, 5 runs (24 atoms, 18 k-points): from 20 s (bands at 18 k-points) to 2.6 min (bands at 320 k-points) on 16 vCPUs (AMD EPYC), summing to 7.7 min.", "r²SCAN+rVV10 single point with band energies (24 atoms, 18 k-points, bands at 1 k-point): 28 s on 4 vCPUs (AMD EPYC).", "BoltzTraP2, band interpolation and Boltzmann transport (24 atoms, 16 bands, 353 irreducible k-points): 5 s on 4 vCPUs (AMD EPYC).", "Together these used 2.1 vCPU-hours."]}}